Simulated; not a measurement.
{"formula": "LiCdP", "space_group": "F-43m", "property": "an insulator's quasiparticle gap, with spin–orbit coupling", "method": {"name": "G₀W₀ with spin–orbit coupling, starting from the crystal as relaxed in r²SCAN", "program": "dft", "run_in": "G₀W₀ with spin–orbit coupling", "as_run": ["G₀W₀ from r²SCAN, by the DFT code, on the structure that r²SCAN relaxed in the DFT code, with the screening's full dependence on frequency and without phonons. Each band edge is then moved as spin–orbit coupling moves it in r²SCAN."], "by_quantity": ["band gap, least direct gap: G₀W₀ from r²SCAN, plus r²SCAN's shift by spin–orbit coupling"], "in_general": "One step of many-body perturbation theory corrects the band edges, usually r²SCAN's. With elements beyond Ni, each then moves as spin–orbit coupling moves it in r²SCAN. Excitons and phonons are left out. On 23 heavy-atom crystals it missed measured gaps by 0.2 eV on average and 0.9 at worst, mostly too wide. Beyond those, CsF's was 0.8 too narrow. Copper's filled d levels make gaps about 1 eV too narrow, probably partly because our basis is incomplete. The DFT code calculates the quasiparticle levels, and r²SCAN's with and without the coupling. Our own scripts extrapolate the first in plane waves and k-points, interpolate them onto the crystal's denser bands, and add the coupling's effect.", "caveats": ["No parameter was fitted to measurement, but r²SCAN is G₀W₀'s usual start here because it came nearest to measured gaps in tests, which may have included this crystal."]}, "notes": ["G₀W₀ from r²SCAN, by the DFT code, on the structure that r²SCAN relaxed in the DFT code, with the screening's full dependence on frequency and without phonons. Each band edge is then moved as spin–orbit coupling moves it in r²SCAN."], "values": {"band_gap_by_G₀W₀_plus_r²SCAN's_shift_by_spin–orbit_coupling_in_eV": 1.43, "least_direct_gap_by_G₀W₀_plus_r²SCAN's_shift_by_spin–orbit_coupling_in_eV": 1.43, "excess_of_the_least_direct_gap_over_the_band_gap_by_G₀W₀_plus_r²SCAN's_shift_by_spin–orbit_coupling_in_eV": 0}, "structure": {"cell": {"a": 6.092}, "sites": [["Li", "4a", 0, 0, 0], ["Cd", "4b", 0.5, 0.5, 0.5], ["P", "4c", 0.25, 0.25, 0.25]], "relaxed_in": "r²SCAN", "starting_structure": "a calculated one from the Open Quantum Materials Database"}, "notes_on_the_results": {"notes": ["Band gap in G₀W₀, with spin–orbit coupling: 1.43 eV, direct, at Γ. Without the coupling the band gap is 1.44 eV. The steps and the error that follow are of that gap.", "In r²SCAN, G₀W₀'s two edge states lie 1.11 eV apart. With bare exact exchange in place of r²SCAN's exchange and correlation they would lie 6.1 eV apart, so screening takes back 4.7 eV. The quasiparticles' weights Z are 0.76 at the top and 0.79 at the bottom.", "Convergence: 343 k-points, with the screening and the empty bands cut off at 100 eV, give an unconverged 1.36 eV. Extrapolating the mesh, from 125 and 343 points, changes that by +0.02 eV. Extrapolating the basis, by runs with harder PAW files and cutoffs of up to 600 eV on a coarser mesh, changes it by +0.06 eV. The numerical error is about ±0.06 eV, mostly from the basis."], "on_the_method": {"caveats": ["The numerical error is about ±0.06 eV, mostly from the basis."], "uncertainty_of_the_calculation": {"band gap": "0.06 eV"}}}, "run_times": {"this_calculation": ["G₀W₀@r²SCAN quasiparticle energies with their ground state, 6 runs (3 atoms): from 4 s (2×2×2 k-mesh, 142 bands, 100 eV screening cutoff) to 30 s (2×2×2 k-mesh, 1,900 bands, 600 eV screening cutoff) on 4 vCPUs (Intel Xeon), summing to 77 s.", "r²SCAN single point with band energies (3 atoms, 6×6×6 k-mesh, bands at 28 k-points): 4 s on 4 vCPUs (Intel Xeon).", "r²SCAN+SOC single point with band energies (3 atoms, 6×6×6 k-mesh, with a search for the band edges over many further k-points): 5 s on 4 vCPUs (AMD EPYC).", "Together these used 5.7 vCPU-minutes."]}}